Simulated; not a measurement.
{"formula": "BaNi2Bi2", "space_group": "I4/mmm", "property": "optical response and colour of a metal", "method": {"name": "r²SCAN", "program": "dft", "known_error": "In our tests on 21 metals, its reflectance near 633 nm missed the measured one by 4 percentage points in the median, but by 19 to 28 in copper, TiN and AuAl₂, and in an earlier test by 38 in VN."}, "notes": ["The spectrum is that of independent particles, without local fields or spin–orbit coupling. The free electrons' damping isn't calculated, but taken as 0.1 eV. The transitions between bands are smeared by 0.1 eV, and their lifetimes, which would smooth peaks and dips, are left out.", "A reflectance is a flat surface's at normal incidence, and the colour is that of its mirror reflection in daylight. They and ε are means over polarisations. The film is free-standing and has that mean ε, and the sunlight is AM1.5G. The sphere is far smaller than the wavelength, and a value for a range is a mean over photon energy. The dip is the lowest clear local minimum from 390 to 750 nm, and its place is only rough.", "The lowest plasmon is taken as the first energy at which ε₁ rises through zero with an ε₂ under 2, or under 5 if that zero is sharp. The strongest peak of energy loss can lie far higher. Over 8 eV ε₁ often grazes zero, so the plasmon can be many eV wide, and another zero could have counted. Its energy hasn't been tested against measurement."], "caution": "The crystal's structure or ground state is in some doubt; see the notes after the results.", "values": {"unscreened_plasma_energy_of_free_electrons_eV": 3.72, "least_unscreened_plasma_energy_over_polarisations_eV": 3.05, "polarisation_of_plasmon_and_onset": "across c", "lowest_plasmon_eV": 11.44, "interband_onset_eV": null, "reflectance_percent": {"450 nm": 33, "550 nm": 37, "633 nm": 44, "650 nm": 45}, "permittivity_at_633_nm": {"ε1": -0.91, "ε2": 11}, "dip_in_reflectance": {"wavelength_nm": 480, "reflectance_percent": 32}, "interband_ε2": {"0.5 eV": 12, "0.75 eV": 25, "1 eV": 41, "1.25 eV": 20, "1.5 eV": 13, "2 eV": 10, "3 eV": 9.5, "5 eV": 8.7}, "plasmonic_quality_−ε1/ε2_at_633_nm": 0.08, "colour_CIELAB": {"L*": 68, "a*": 4, "b*": 6, "C*": 8}, "sunlight_absorbed_by_an_opaque_piece_percent": 50, "daylight_through_a_10_nm_film_percent": 44, "width_of_hyperbolic_range_eV": 0.07, "absorption_of_a_small_sphere_in_water_um2_per_um3": {"400 to 700 nm": 20, "700 to 1350 nm": 8.1}, "mean_interband_ε2_from_800_to_2500_nm": 24}, "structure": {"cell": {"a": 4.648, "c": 11.506}, "sites": [["Ba", "2a", 0, 0, 0], ["Ni", "4d", 0, 0.5, 0.25], ["Bi", "4e", 0, 0, 0.352]], "relaxed_in": "r²SCAN", "starting_structure": "a guess, made by putting other elements into another crystal's structure, and relaxing or resizing it with learned potentials"}, "ground_state": {"method": "r²SCAN", "program": "dft", "energy_above_hull_meV_per_atom": 140, "magnetic_order": "none"}, "notes_on_the_results": {"notes": ["The free electrons' plasma energy is 3.72 eV (4.0 across c and 3.0 along c). The plasmon is given for light polarised across c, where the crystal conducts best. That polarisation's ε₁ first rises through zero at 0.77 eV, but with an ε₂ of 18 that is too damped to count as a plasmon. The lowest zero that is sharp, or has little loss, is the plasmon at 11.44 eV.", "Up to 8 eV, the mean ε₂ of the transitions between bands has local peaks of 43 at 1.0 eV and 9.6 at 3.6 eV. For light polarised across c, the ε₂ of the transitions between bands is already over 1 at 0.3 eV, the lowest energy that is looked at, so no onset is given. A clear window, in which it stays under 1 just above the plasmon, is looked for only where the plasmon lies under 5 eV.", "At 633 nm, by axis, ε is −1.2 + 14i across c and −0.44 + 5.2i along c. Depending on the polarisation, it reflects 49% across c and 34% along c, a contrast of 16 points by the unrounded values.", "Between 0.5 and 5 eV, a small sphere of it in water absorbs with its most prominent peak at 2.44 eV, where its cross-section for each volume is 22 μm² per μm³ and ε is 0.40 + 8.7i for the polarisation that absorbs most. By 5 eV that cross-section has risen further, to 55. The sphere's plasmon needs ε₁ near −3.5 and a small ε₂.", "From 0.56 eV to 0.63 eV the crystal is hyperbolic: ε₁ is negative for one polarisation and positive for another, and in both larger in size than ε₂. The loss matters least at 0.59 eV, where ε is −24 + 18i across c and 24 + 19i along c. Its lower end is set by the positive ε₁, and just beyond it ε is 16 + 17i along c. Its upper end is set by the negative ε₁, and just beyond it ε is −16 + 16i across c.", "The remaining notes are on the crystal's structure and ground state.", "Another structure of this formula, one built by analogy with a form of BaNi₂As₂, in space group C2/m, lies 36 meV per atom below the crystal."]}, "run_times": {"this_property": ["r²SCAN single point with independent-particle optics (5 atoms, 512 k-points, 90 bands, k·p interpolation between the k-points): 98 s on 4 vCPUs (Intel Xeon)."]}}